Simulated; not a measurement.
{"formula": "ZrMo2O8", "space_group": "P-3m1", "property": "effective masses", "method": {"name": "r²SCAN without spin–orbit coupling or phonons, as the bare bands' conductivity masses, averaged over each edge's carriers at 300 K", "program": "The DFT code and BoltzTraP2 26.3.1", "known_error": "We have no test on bands as narrow as its holes', whose masses depend strongly on the functional, and whose real carriers often hop as small polarons, while in our tests the electrons' masses of 12 semiconductors were 8% off HSE06's."}, "notes": ["A carrier's mass is the harmonic mean over directions.", "The distance to the next band is the least at one k-point, among the states within 0.1 eV of the edge.", "Coordinates of k are in the reciprocal axes of the conventional cell.", "The remaining notes are on the crystal's structure and ground state.", "A real form can lie above another if it is made at high pressure or temperature. DFT can also misrank two forms, as r²SCAN puts rutile above anatase, and hcp Co above bcc.", "In a wide-gap oxide of Ti, V, Nb, Ta, Mo or W, the gap in r²SCAN is typically 0 to 15% below the measured edge of absorption, by our tests."], "caution": "The crystal's structure or ground state is in some doubt; see the notes after the results.", "values": {"electron_mass_mₑ": 0.96, "electron_masses_by_direction_mₑ": {"in the ab plane": 0.69, "along c": 4.5}, "electron_density_of_states_mass_mₑ": 1.9, "effective_density_of_conduction_states_at_300_K_per_cm3": 6.5e+19, "conduction_bottom_at": "Γ", "distance_to_the_next_conduction_band_eV": 0.0, "hole_mass_mₑ": 5.8, "hole_masses_by_direction_mₑ": {"in the ab plane": 5.1, "along c": 7.9}, "hole_density_of_states_mass_mₑ": 15, "effective_density_of_valence_states_at_300_K_per_cm3": 1.5e+21, "valence_top_at": "near k = (0, 0.4, 0.09)", "distance_to_the_next_valence_band_eV": 0.0}, "structure": {"cell": {"a": 5.878, "c": 6.153}, "sites": [["Zr", "1a", 0, 0, 0], ["Mo", "2d", "1/3", "2/3", 0.2897], ["O", "2d", "1/3", "2/3", 0.5659], ["O", "6i", 0.1678, 0.8322, 0.1929]], "relaxed_in": "r²SCAN", "starting_structure": "a calculated one from the Open Quantum Materials Database"}, "ground_state": {"method": "r²SCAN", "program": "dft", "energy_above_hull_meV_per_atom": 6, "magnetic_order": "none"}, "notes_on_the_results": {"notes": ["Two bands meet at the conduction bottom.", "The valence band comes within 0.02 eV of its top at M too.", "The remaining notes are on the crystal's structure and ground state.", "The crystal's relaxation began in space group C2/m with 11 atoms in the primitive cell, and ended within 0.03 Å of the higher symmetry of space group P-3m1.", "The crystal lies 6 meV per atom above another structure of this formula, a measured one (COD 1540280) in space group C2/c."]}, "run_times": {"this_property": ["r²SCAN single point with band energies, 2 runs (11 atoms, 50 k-points): 7 s (bands at 1 k-point) and 12 s (bands at 86 k-points) on 4 vCPUs (AMD EPYC).", "r²SCAN single point with band energies, 4 runs (11 atoms, 50 k-points): from 11 s (bands at 258 k-points) to 12 s (bands at 320 k-points) on 16 vCPUs (AMD EPYC), summing to 46 s.", "BoltzTraP2, band interpolation and Boltzmann transport (11 atoms, 7 bands, 599 irreducible k-points): 8 s on 4 vCPUs (Intel Xeon).", "Together these used 14 vCPU-minutes."]}}